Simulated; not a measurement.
{"formula": "MgCuBi", "space_group": "P6_3mc", "property": "orbital make-up of the electronic states", "method": {"name": "r²SCAN, with Löwdin's projections of the states", "program": "our DFT code", "known_error": "In our tests on 61 crystals, our DFT code and VASP agreed within 0.05 eV on a centre and 1 point on a share nine times in ten, but another choice of orbitals often changes a share by 10 to 60% of itself, and typically moves a centre by 0.1 eV, or by 0.3 for an early metal's d and 0.7 for a metal's p."}, "notes": ["Our DFT code projects the states on free atoms' orbitals, made orthogonal by Löwdin's method, and our own script averages over energy, so counts and shares are approximate.", "A shell's centre is the mean energy of the middle 80% of its filled states, over all its element's atoms, and its marks are the means around their 10% and 90% points. Its count includes its share of the bonds, so a formally empty shell has one too.", "Energies are from the Fermi level, and states are counted down to −12 eV, or −17 for Bi 6s and Bi 6p. A shell may have gaps between its marks, so its centre is a mean and needn't be a level. Weight in a distant band can pull a mark far out, and the centre too.", "Densities of states are of both spins, and are converged to about 5%, except beside narrow peaks and in dips. Those at the Fermi level are averaged over about 0.1 eV, so beside a steep edge they take in its tail.", "These states are calculated without spin–orbit coupling, which would split Bi 6p."], "caution": "Some of these results are doubtful; see the notes after them.", "structure": {"cell": {"a": 4.447, "c": 7.482}, "sites": [["Mg", "2a", 0, 0, 0], ["Cu", "2b", "1/3", "2/3", 0.1183], ["Bi", "2b", "1/3", "2/3", 0.7525]], "relaxed_in": "r²SCAN", "starting_structure": "a calculated one from the Open Quantum Materials Database"}, "values": {"filled_shells": {"Cu 3d": {"electrons_per_atom": 9.8, "centre_eV": -3.64, "lower_mark_eV": -4.3, "upper_mark_eV": -2.8}, "Bi 6s": {"electrons_per_atom": 1.8, "centre_eV": -11.73, "lower_mark_eV": -12.4, "upper_mark_eV": -7.2}, "Bi 6p": {"electrons_per_atom": 4.4, "centre_eV": -3.47, "lower_mark_eV": -5.9, "upper_mark_eV": -1.2}}, "states_at_the_fermi_level_per_eV_per_atom": 0.18, "mean_states_per_eV_per_atom_in_ranges_from_the_fermi_level": {"−1.5 to 0 eV": 0.23, "−0.3 to 0 eV": 0.14, "0 to 0.3 eV": 0.18, "0 to 1.5 eV": 0.33}, "shares_at_the_fermi_level_percent": {"Bi 6p": 36, "Cu 3d": 10, "Bi 6s": 4, "the rest": 50}, "states_at_the_fermi_level_per_eV_per_atom_of_its_element": {"Cu 3d": 0.056, "Bi 6s": 0.02, "Bi 6p": 0.19}}, "ground_state": {"method": "r²SCAN", "program": "our DFT code", "energy_above_hull_meV_per_atom": 108, "magnetic_order": "none"}, "notes_on_the_results": {"notes": ["Within 1.5 eV of the Fermi level the density of states, per eV and atom and averaged over about 0.1 eV, is highest (0.51) at the lower end of that range. Within 1.5 eV of the Fermi level it is lowest (0.12) at −0.35 eV.", "The rest of the states lies in shells that aren't named, such as most elements' outer s, or in no orbital, as between the atoms. At the Fermi level it is so large that the named shells are a poor description. Most metals' empty p shells aren't projected on, so their neighbours' counts and shares take in part of that weight.", "The remaining notes are on the crystal's structure and ground state.", "Another structure of this formula, one from the Materials Project in space group F-43m, lies 79 meV per atom below the crystal."]}, "run_times": {"this_property": ["Our DFT code, r²SCAN single point with density of states (6 atoms, 405 k-points, 2,601-point k-mesh for the density of states): 32 s on 4 vCPUs (AMD EPYC)."]}}